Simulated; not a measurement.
{"formula": "RbPb2BiO4", "space_group": "C2", "property": "electric field gradients and quadrupole couplings", "method": {"name": "r²SCAN", "program": "dft", "known_error": "In our tests on 74 crystals, 83 quadrupole couplings of various elements lay typically 10% from the measured ones, and within 25% four times in five, though small ones can be far off."}, "notes": ["The gradients are for atoms at rest. Vzz is the tensor's principal value of largest size. A coupling is the size of eQVzz/h, for the isotope's tabulated quadrupole moment Q (Stone, IAEA, INDC(NDS)-0833, 2021, and for Bi arXiv:2503.19488). A site's number counts its element's sites in the structure's order. The gradients are calculated with harder PAW data than usual, which can change the gradients at elements other than Bi by about a tenth.", "Spin–orbit coupling is left out, which can move the gradients at and beside Pb and Bi. In our tests it moved some heavy elements' by next to nothing, and Bi's in Bi₂Se₃ by over half."], "structure": {"cell": {"a": 9.943, "b": 12.243, "c": 7.415, "beta": 131.96}, "sites": [["Rb", "4c", 0.0143, 0, 0.2593], ["Pb", "4c", 0.0133, 0.5491, 0.7569], ["Pb", "4c", 0.2413, 0.2585, 0.2913], ["Bi", "4c", 0.2331, 0.2494, 0.7507], ["O", "4c", 0.0523, 0.2287, 0.3678], ["O", "4c", 0.0616, 0.7345, 0.3019], ["O", "4c", 0.2178, 0.587, 0.1691], ["O", "4c", 0.2321, 0.5899, 0.7489]], "relaxed_in": "r²SCAN", "starting_structure": "a calculated one from the Alexandria database"}, "values": {"sites": {"Rb": {"Vzz_1e21_V_per_m2": 5.7, "asymmetry": 0.55, "isotope": "87Rb", "quadrupole_coupling_size_MHz": 18.4, "highest_NQR_line_MHz": 9.66}, "Pb1": {"Vzz_1e21_V_per_m2": -34.7, "asymmetry": 0.34}, "Pb2": {"Vzz_1e21_V_per_m2": -60.6, "asymmetry": 0.67}, "Bi": {"Vzz_1e21_V_per_m2": -72.9, "asymmetry": 0.53, "Vzz_axis": "at 31° to its shortest bond (to O)", "isotope": "209Bi", "quadrupole_coupling_size_MHz": 744, "highest_NQR_line_MHz": 121}, "O1": {"Vzz_1e21_V_per_m2": -6.94, "asymmetry": 0.42, "isotope": "17O", "quadrupole_coupling_size_MHz": 4.3, "highest_NQR_line_MHz": 1.25}, "O2": {"Vzz_1e21_V_per_m2": -3.88, "asymmetry": 0.16, "isotope": "17O", "quadrupole_coupling_size_MHz": 2.4, "highest_NQR_line_MHz": 0.717}, "O3": {"Vzz_1e21_V_per_m2": 7.79, "asymmetry": 0.65, "isotope": "17O", "quadrupole_coupling_size_MHz": 4.82, "highest_NQR_line_MHz": 1.35}, "O4": {"Vzz_1e21_V_per_m2": 5.25, "asymmetry": 0.52, "isotope": "17O", "quadrupole_coupling_size_MHz": 3.25, "highest_NQR_line_MHz": 0.93}}}, "ground_state": {"method": "r²SCAN", "program": "dft", "energy_above_hull_meV_per_atom": 33, "magnetic_order": "none"}, "notes_on_the_results": {"notes": ["By Löwdin's projections, Bi's p orbital along the axis of Vzz holds 0.80 electrons, and the two across it 0.55 each on average. These counts move charge from anions to cations, so they compare only between sites with like neighbours, and to about 0.03 electron. In our tests such counts followed large changes of a gradient, but not always those of about 10%.", "The remaining notes are on the crystal's structure and ground state.", "Without spin–orbit coupling, a wide gap in r²SCAN of an oxide of Bi is typically within about 10% of the measured edge of absorption."]}, "run_times": {"this_property": ["r²SCAN single point with electric field gradients (16 atoms, 5×5×5 k-mesh, 800 eV cutoff): 41 s on 16 vCPUs (Intel Xeon).", "r²SCAN single point (16 atoms, 5×5×5 k-mesh): 26 s on 16 vCPUs (Intel Xeon).", "Together these used 18 vCPU-minutes."]}}